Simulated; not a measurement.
{"step": "SiI3CH3* → SiI2CH3* + I*", "face": "tetragonal MoSi₂(112)", "about": "Part of a network of reactions for the thermal atomic layer deposition of MoSi2 on itself. The slab was cut from the crystal at rev-vdW-DF2's lattice (a = 3.215, c = 7.867 Å), and is 8.3 Å thick, with its lowest 57% of atoms held and Si outermost. In rev-vdW-DF2 it had the lowest surface energy of 19 endings of 9 low-index faces that aren't polar, each in its smallest cell, at chemical potentials midway between those of the film's equilibria with its two neighbouring solids. In rev-vdW-DF2's tests of this slab with Cl, CO and an adatom, a finer k-mesh than the energies' moved an energy of adsorption by up to 0.02 eV (1.8%), a wider cell (where the site was the same) by 0.03 eV (2.3%), and more held layers by 0.09 eV (7.4%), where the percentages are of those energies' mean size. Its outer atoms shift off their symmetric places, in patterns that lie within 0.02 eV a cell of one another. The film is taken to be this form of the crystal, though it may grow in another, or be amorphous.", "method": "Plane-wave PAW DFT in our DFT code. rev-vdW-DF2 made the structures and vibrations, from starts that learned potentials proposed, and r²SCAN+rVV10, optB88-vdW and RPBE are single points on those structures. optB88-vdW is close kin to rev-vdW-DF2, so their agreement shows little, and RPBE has no dispersion, so it binds large fragments too weakly. A star marks what is adsorbed. Each fragment is alone in its cell on a clean face, where a film that grows is crowded and rough. Energies are electronic, with no zero-point energy unless they say so. The slab is Mo24Si60, with its lowest 48 atoms held, in a cell of 1.24 nm² by 27.5 Å, with a dipole correction. Its k-mesh is 2×2 shifted for structures and 3×3 for energies, which are extrapolated from a Gaussian smearing of 0.2 eV. Each energy had a search for lower electronic states. rev-vdW-DF2's also tested for a magnet, and the other methods have spin only where it found one. Wavenumbers are with the slab held still, so by the reduced mass the stretch of a bond to one of its atoms is too low, by up to about half where that atom is much the lighter. Reactants and products are each at their lowest found, and apart, from runs that aren't among those timed here. For a metal complex that any cycle doses, a whole silane, H2, O2, O3 and N2O, that is only among the forms in which it lands from the gas. Free molecules and solids were relaxed in rev-vdW-DF2 too, in cells and meshes of their own, and each method has one cutoff for them and the slab. Atoms count as bonded within 1.22 times the sum of their covalent radii plus 0.1 Å, and hollows of different stacking aren't told apart.", "search": "The learned potential PET-MAD began 18 scans and 40 guesses with the bonds half made, and refined the lowest, which it also tried at 24 other places. Another learned potential climbed from 32 copies of the lowest tops. DFT tried 4 of the lowest paths, and a lower one may exist. Moves between sites and conformers are taken to be faster than the step. One calculator jumped between all these structures, which is the likely cause of any warning on its trajectory's energy.", "known_errors": ["Against 15 barriers of small molecules on Ru, Rh, Ir and NiAl, derived from measurements (three are those of functionals that match molecular beams, one of them RPBE), the mean absolute error was 0.41 eV (46% of the mean size) in rev-vdW-DF2, 0.50 (55%) in r²SCAN+rVV10, 0.35 (39%) in optB88-vdW and 0.16 (18%) in RPBE. On average rev-vdW-DF2 put the 7 from the gas 0.56 eV (77%) too low, the 5 splittings on the surface 0.29 eV (31%) too low and the 3 recombinations 0.28 eV (22%) too high. In rev-vdW-DF2, 29 differences between them of over 0.2 eV (0.87 on average) were 58% off, and 86% had the right sign. So rev-vdW-DF2 missed our pass mark (0.2 eV and 25%, with differences under 50% off and 85% right in sign). RPBE met it. Trends between faces are barely tested. No measured case had a halogen, a precursor or a large ligand, or was on Mo or a silicide.", "A random 162 steps were searched again on PET-MAD alone, about three times as hard and from another seed. In rev-vdW-DF2 its top was over 0.1 eV lower (about 14% of a typical barrier) in 24, and that much higher in 11. Only 10 of the lower ones were converged saddles that lead to the products, and those were at most 0.5 eV lower.", "As a test of the program alone, VASP made r²SCAN+rVV10 single points on the same structures for 1099 steps of smaller fragments without spin. Its barriers differed from our DFT code's by a mean 0.004 eV (0.6% of their mean size), and by at most 0.03."], "outcome": "The top is a saddle that was converged on DFT's forces, with a negative curvature along its mode. DFT relaxations from its two sides gave the structures before and after it. Those could stop at 0.05 eV/Å, so either may be a shelf and no true minimum.", "top_above_the_reactants_eV": {"rev-vdW-DF2": 0.31, "r²SCAN+rVV10": 0.47, "optB88-vdW": 0.31, "RPBE": 0.35, "range": "0.16 eV, 44% of their mean size (0.16 eV without RPBE)"}, "top_above_the_free_molecule_eV": {"rev-vdW-DF2": -0.47, "r²SCAN+rVV10": -0.32, "optB88-vdW": -0.58, "RPBE": 0.66, "range": "1.24 eV, 244% of their mean size (0.26 eV without RPBE)", "signs": "differ, but only by RPBE's"}, "reaction_energy_eV": {"rev-vdW-DF2": -1.47, "r²SCAN+rVV10": -1.61, "optB88-vdW": -1.49, "RPBE": -1.5, "range": "0.14 eV, 9% of their mean size (0.14 eV without RPBE)", "signs": "agree"}, "rates": {"about": "By transition-state theory, at kT/h over the highest in free energy of the top and the two sides, with no tunnelling, diffusion or count of equivalent paths. Where two fragments meet, a constant is per site, and is to be multiplied by both coverages. The adsorbate's atoms vibrate harmonically on a rigid slab, with imaginary modes and those under 50 cm⁻¹ raised to that, which understates the entropy of what is loosely bound.", "°C": [200, 300, 400], "forward": {"rev-vdW-DF2_zero_point_change_to_the_top_eV": -0.04, "rev-vdW-DF2_prefactor_over_the_top_at_300_°C_per_s": "1.1e+13", "log10_rate_constant_per_s": {"rev-vdW-DF2": [10.2, 10.7, 11.1], "r²SCAN+rVV10": [8.4, 9.3, 9.9], "optB88-vdW": [10.2, 10.7, 11.1], "RPBE": [9.7, 10.4, 10.8], "range": [1.8, 1.4, 1.2], "range_without_RPBE": [1.8, 1.4, 1.2]}}, "backward": {"rev-vdW-DF2_zero_point_change_to_the_top_eV": -0.04, "rev-vdW-DF2_prefactor_over_the_top_at_300_°C_per_s": "1.1e+13", "log10_rate_constant_per_s": {"rev-vdW-DF2": [-5.6, -2.3, 0.0], "r²SCAN+rVV10": [-8.8, -5.0, -2.2], "optB88-vdW": [-5.8, -2.5, -0.1], "RPBE": [-6.3, -2.9, -0.5], "range": [3.2, 2.7, 2.2], "range_without_RPBE": [3.2, 2.7, 2.2]}}, "from_the_gas": {"about": "Of an ideal gas that is trapped at every collision, and then either leaves or takes this step, on 15 sites a nm².", "collisions_per_site_and_s_at_10_Pa": [3900.0, 3600.0, 3300.0], "log10_chance_per_collision": {"rev-vdW-DF2": [-0.1, -0.4, -0.7], "r²SCAN+rVV10": [-1.2, -1.6, -1.8], "optB88-vdW": [0.0, -0.1, -0.2], "RPBE": [-11.5, -10.1, -9.1], "range": [11.5, 10.0, 8.9], "range_without_RPBE": [1.2, 1.5, 1.6]}}}, "in_rev-vdW-DF2": {"apart": {"SiI3CH3*": "no bond to the slab", "SiI2CH3*": "Si to 1 Si", "I*": "I to 1 Si"}, "along_the_path": {"before": {"eV_against_the_top_on_the_structures_mesh": -0.32, "parting_Si5–I6_Å": 2.46, "bonded": "no bond to the slab"}, "top": {"eV_against_the_top_on_the_structures_mesh": 0.0, "parting_Si5–I6_Å": 2.83, "bonded": "I to 1 Si (×3)"}, "after": {"eV_against_the_top_on_the_structures_mesh": -1.25, "parting_Si5–I6_Å": 4.32, "bonded": "Si to 1 Si; I to 1 Si (×3)"}}, "at_the_top": {"bonds_to_the_slab_Å": {"I6–Si(s)": [2.77], "I7–Si(s)": [2.93], "I8–Si(s)": [2.9]}, "own_bonds_Å": {"C1–H2": 1.1, "C1–H3": 1.1, "C1–H4": 1.1, "C1–Si5": 1.9, "Si5–I6": 2.83, "Si5–I7": 2.61, "Si5–I8": 2.66}, "bader_charge_e": -0.35, "bader_charges_e": {"C1": -0.7, "H2": 0.03, "H3": 0.03, "H4": 0.03, "Si5": 1.26, "I6": -0.28, "I7": -0.36, "I8": -0.35}, "work_function_eV": {"clean": 4.58, "with_it": 4.23}, "largest_move_of_a_slab_atom_Å": 0.13, "wavenumbers_cm-1": "70i 17 19 26 45 50 61 66 69 77 124 162 170 251 265 627 700 728 1204 1389 1392 2937 3019 3029", "structure_Å": "C1 0.00 0.00 5.59; H2 0.93 -0.57 5.70; H3 -0.82 -0.56 6.07; H4 0.11 0.97 6.09; Si5 -0.44 0.30 3.76; I6 -2.76 1.29 2.47; I7 -0.35 -2.14 2.84; I8 1.79 1.47 2.89; Si(s) -4.21 1.48 0.11; Si(s) -0.97 -1.75 0.00; Si(s) 2.13 1.49 0.01"}}, "notes": ["SiI3CH3* is taken as it lands from the gas, with no full bond from its Si to the slab. A form with one may be much lower, and may be the one in which it lands on another face.", "In RPBE the reactant lies above the free molecule at this structure, so that method's rates here mean little."], "run_times": ["a search for a fragment's poses with the learned potential PET-MAD (92 atoms): 619 s on 16 vCPUs (Intel Xeon).", "a search for a step's saddles with the learned potential PET-MAD (92 atoms): 982 s on 16 vCPUs (AMD EPYC).", "rev-vdW-DF2 search for a saddle and its ends in our DFT code, with the learned potential PET-MAD choosing the steps, 2 runs (92 atoms): 859 to 881 s each on 16 vCPUs (AMD EPYC, Intel Xeon).", "rev-vdW-DF2 relaxation of a slab in our DFT code (84 atoms): 23 s on 16 vCPUs (AMD EPYC).", "rev-vdW-DF2 single point on a slab in our DFT code, with a search for lower electronic states, 3 runs (84 to 92 atoms): 18 to 428 s each on 16 vCPUs (AMD EPYC).", "r²SCAN+rVV10 single point on a slab in our DFT code, with a search for lower electronic states, 2 runs (84 to 92 atoms): 123 to 151 s each on 16 vCPUs (AMD EPYC).", "optB88-vdW single point on a slab in our DFT code, with a search for lower electronic states, 2 runs (84 to 92 atoms): 34 to 41 s each on 16 vCPUs (AMD EPYC).", "RPBE single point on a slab in our DFT code, with a search for lower electronic states, 2 runs (84 to 92 atoms): 23 to 160 s each on 16 vCPUs (AMD EPYC, Intel Xeon).", "searches for saddles and their ends with a learned potential, and not DFT (92 atoms): 22 s on one shared H100.", "rev-vdW-DF2 force constants of an adsorbate by finite differences in our DFT code, 2 runs (92 atoms): 279 to 521 s each on 16 vCPUs (AMD EPYC, Intel Xeon)."]}